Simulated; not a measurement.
{"step": "cyclo[CCCHCHCHCH]* → CCHCHCHCHC*", "face": "Rh(111)", "about": "Part of a network of reactions for the thermal atomic layer deposition of Rh on itself. The slab was cut from the crystal at rev-vdW-DF2's lattice (a = 3.811 Å), and is 6.6 Å thick, with its lowest 50% of atoms held. In rev-vdW-DF2's tests of this slab with Cl, CO and an adatom, a finer k-mesh than the energies' moved an energy of adsorption by up to 0.01 eV (0.6%), a wider cell (where the site was the same) by 0.04 eV (2.1%), and more held layers by 0.06 eV (3.0%), where the percentages are of those energies' mean size. The clean slab has no moment in rev-vdW-DF2, but r²SCAN+rVV10 has a magnetic state that is 3 meV an atom lower, which isn't used.", "method": "Plane-wave PAW DFT in our DFT code. rev-vdW-DF2 made the structures and vibrations, from starts that learned potentials proposed, and r²SCAN+rVV10, optB88-vdW and RPBE are single points on those structures. optB88-vdW is close kin to rev-vdW-DF2, so their agreement shows little, and RPBE has no dispersion, so it binds large fragments too weakly. A star marks what is adsorbed. Each fragment is alone in its cell on a clean face, where a film that grows is crowded and rough. Energies are electronic, with no zero-point energy unless they say so. The slab is Rh64, with its lowest 32 atoms held, in a cell of 1.01 nm² by 25 Å, with a dipole correction. Its k-mesh is 2×2 shifted for structures and 3×3 shifted for energies, which are extrapolated from a Gaussian smearing of 0.2 eV. Each energy had a search for lower electronic states. rev-vdW-DF2's also tested for a magnet, and the other methods have spin only where it found one. Wavenumbers are with the slab held still, so by the reduced mass the stretch of a bond to one of its atoms is too low, by up to about half where that atom is much the lighter. Reactants and products are each at their lowest found, and apart, from runs that aren't among those timed here. Atoms count as bonded within 1.22 times the sum of their covalent radii plus 0.1 Å, and hollows of different stacking aren't told apart.", "search": "The learned potential PET-MAD began 18 scans and 40 guesses with the bonds half made, and refined the lowest, which it also tried at 24 other places. Another learned potential climbed from 32 copies of the lowest tops. DFT tried 3 of the lowest paths, and a lower one may exist. Moves between sites and conformers are taken to be faster than the step. One calculator jumped between all these structures, which is the likely cause of any warning on its trajectory's energy.", "known_errors": ["Against 15 barriers of small molecules on Ru, Rh, Ir and NiAl, derived from measurements (three are those of functionals that match molecular beams, one of them RPBE), the mean absolute error was 0.41 eV (46% of the mean size) in rev-vdW-DF2, 0.50 (55%) in r²SCAN+rVV10, 0.35 (39%) in optB88-vdW and 0.16 (18%) in RPBE. On average rev-vdW-DF2 put the 7 from the gas 0.56 eV (77%) too low, the 5 splittings on the surface 0.29 eV (31%) too low and the 3 recombinations 0.28 eV (22%) too high. In rev-vdW-DF2, 29 differences between them of over 0.2 eV (0.87 on average) were 58% off, and 86% had the right sign. So rev-vdW-DF2 missed our pass mark (0.2 eV and 25%, with differences under 50% off and 85% right in sign). RPBE met it. Trends between faces are barely tested. No measured case had a halogen, a precursor or a large ligand, or was on Mo or a silicide.", "A random 162 steps were searched again on PET-MAD alone, about three times as hard and from another seed. In rev-vdW-DF2 its top was over 0.1 eV lower (about 14% of a typical barrier) in 24, and that much higher in 11. Only 10 of the lower ones were converged saddles that lead to the products, and those were at most 0.5 eV lower.", "As a test of the program alone, VASP made r²SCAN+rVV10 single points on the same structures for 1099 steps of smaller fragments without spin. Its barriers differed from our DFT code's by a mean 0.004 eV (0.6% of their mean size), and by at most 0.03."], "outcome": "The top is a saddle that was converged on DFT's forces, with a negative curvature along its mode. DFT relaxations from its two sides gave the structures before and after it. Those could stop at 0.05 eV/Å, so either may be a shelf and no true minimum.", "top_above_the_reactants_eV": {"rev-vdW-DF2": 0.77, "r²SCAN+rVV10": 0.78, "optB88-vdW": 0.84, "RPBE": 0.8, "range": "0.07 eV, 9% of their mean size (0.07 eV without RPBE)"}, "reaction_energy_eV": {"rev-vdW-DF2": -0.56, "r²SCAN+rVV10": -0.77, "optB88-vdW": -0.36, "RPBE": -0.05, "range": "0.72 eV, 166% of their mean size (0.41 eV without RPBE)", "signs": "agree"}, "rates": {"about": "By transition-state theory, at kT/h over the highest in free energy of the top and the two sides, with no tunnelling, diffusion or count of equivalent paths. Where two fragments meet, a constant is per site, and is to be multiplied by both coverages. The adsorbate's atoms vibrate harmonically on a rigid slab, with imaginary modes and those under 50 cm⁻¹ raised to that, which understates the entropy of what is loosely bound.", "°C": [200, 300, 400], "forward": {"rev-vdW-DF2_zero_point_change_to_the_top_eV": -0.09, "rev-vdW-DF2_prefactor_over_the_top_at_300_°C_per_s": "7.7e+12", "log10_rate_constant_per_s": {"rev-vdW-DF2": [5.6, 6.9, 7.9], "r²SCAN+rVV10": [5.4, 6.8, 7.8], "optB88-vdW": [4.8, 6.3, 7.3], "RPBE": [5.2, 6.6, 7.6], "range": [0.8, 0.6, 0.6], "range_without_RPBE": [0.8, 0.6, 0.6]}}, "backward": {"rev-vdW-DF2_zero_point_change_to_the_top_eV": -0.03, "rev-vdW-DF2_prefactor_over_the_top_at_300_°C_per_s": "1.4e+14", "log10_rate_constant_per_s": {"rev-vdW-DF2": [0.2, 2.7, 4.5], "r²SCAN+rVV10": [-2.1, 0.8, 2.9], "optB88-vdW": [1.7, 3.9, 5.5], "RPBE": [5.3, 6.9, 8.1], "range": [7.4, 6.1, 5.2], "range_without_RPBE": [3.8, 3.1, 2.6]}}}, "in_rev-vdW-DF2": {"apart": {"cyclo[CCCHCHCHCH]*": "C to 2 Rh (×2)", "CCHCHCHCHC*": "C to 3 Rh (×2); C to 1 Rh (×4)"}, "along_the_path": {"before": {"eV_against_the_top_on_the_structures_mesh": -0.42, "parting_C1–C2_Å": 1.46, "bonded": "C to 3 Rh (×2)"}, "top": {"eV_against_the_top_on_the_structures_mesh": 0.0, "parting_C1–C2_Å": 1.95, "bonded": "C to 3 Rh (×2)"}, "after": {"eV_against_the_top_on_the_structures_mesh": -0.06, "parting_C1–C2_Å": 2.27, "bonded": "C to 3 Rh (×2)"}}, "at_the_top": {"bonds_to_the_slab_Å": {"C1–Rh(s)": [1.98, 2.1, 2.1], "C2–Rh(s)": [1.99, 2.08, 2.08]}, "own_bonds_Å": {"C2–C3": 1.43, "C3–C5": 1.37, "C5–C7": 1.41, "C1–C9": 1.42, "C7–C9": 1.37}, "bader_charge_e": -0.42, "bader_charges_e": {"C1": -0.31, "C2": -0.31, "C3": 0.0, "C5": 0.01, "C7": 0.01, "C9": 0.0}, "work_function_eV": {"clean": 5.43, "with_it": 4.61}, "d_band_centre_of_the_bonded_atoms_when_clean_eV": -1.77, "largest_move_of_a_slab_atom_Å": 0.2, "wavenumbers_cm-1": "89i 71 88 133 241 275 289 326 369 564 572 575 683 766 884 912 951 976 1068 1132 1189 1208 1367 1388 1486 1554 3026 3028 3080 3095", "structure_Å": "C1 0.00 0.00 1.44; C2 1.69 -0.98 1.43; C3 2.11 -1.22 2.78; H4 3.06 -1.75 2.87; C5 1.46 -0.85 3.93; H6 1.92 -1.12 4.88; C7 0.23 -0.15 3.94; H8 -0.23 0.10 4.89; C9 -0.42 0.23 2.79; H10 -1.37 0.76 2.89; Rh(s) 1.54 0.70 0.20; Rh(s) -1.20 0.69 0.03; Rh(s) 0.17 -1.68 0.20; Rh(s) 2.91 -1.68 0.03"}}, "run_times": ["a search for a fragment's poses with the learned potential PET-MAD (74 atoms): 528 s on 16 vCPUs (AMD EPYC).", "a search for a step's saddles with the learned potential PET-MAD (74 atoms): 589 s on 16 vCPUs (AMD EPYC).", "rev-vdW-DF2 search for a saddle and its ends in our DFT code, with the learned potential PET-MAD choosing the steps, 2 runs (74 atoms): 408 to 654 s each on 16 vCPUs (AMD EPYC).", "rev-vdW-DF2 relaxation of a slab in our DFT code (64 atoms): 27 s on 16 vCPUs (AMD EPYC).", "rev-vdW-DF2 single point on a slab in our DFT code, with a search for lower electronic states, 3 runs (64 to 74 atoms): 18 to 364 s each on 16 vCPUs (AMD EPYC).", "r²SCAN+rVV10 single point on a slab in our DFT code, with a search for lower electronic states, 2 runs (64 to 74 atoms): 101 to 225 s each on 16 vCPUs (AMD EPYC).", "optB88-vdW single point on a slab in our DFT code, with a search for lower electronic states, 2 runs (64 to 74 atoms): 40 to 85 s each on 16 vCPUs (AMD EPYC).", "RPBE single point on a slab in our DFT code, with a search for lower electronic states, 2 runs (64 to 74 atoms): 29 to 53 s each on 16 vCPUs (AMD EPYC).", "searches for saddles and their ends with a learned potential, and not DFT (74 atoms): 10 s on one shared H100.", "rev-vdW-DF2 force constants of an adsorbate by finite differences in our DFT code, 2 runs (74 atoms): 609 to 715 s each on 16 vCPUs (AMD EPYC)."]}